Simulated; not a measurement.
{"formula": "AuGaTe2", "space_group": "P1", "property": "Mössbauer parameters", "of": {"nucleus": "197Au"}, "method": {"name": "r²SCAN+rVV10", "program": "dft", "known_error": "Those of linear gold(I) were 11 to 38% too small, and those of square-planar gold(III) up to 1.9 mm/s off, most of all where the measured one is near zero."}, "notes": ["Spin–orbit coupling is left out, which can move the gradients at and beside Au and Te. In our tests it moved some heavy elements' by next to nothing, and Bi's in Bi₂Se₃ by over half.", "The remaining notes are on the crystal's structure and ground state.", "Without spin–orbit coupling, a narrow gap in r²SCAN+rVV10 of a compound of Sb, Te, Hg or Tl can be too wide as well as too narrow."], "caution": "The crystal's structure or ground state is in some doubt; see the notes after the results.", "values": {"sites": {"Au1": {"isomer_shift_mm_per_s": null, "quadrupole_splitting_mm_per_s": 4.29, "Vzz_1e21_V_per_m2": 40.3, "asymmetry": 0.18, "Vzz_axis": "at 60° to its shortest bond (to Ga)"}, "Au2": {"isomer_shift_mm_per_s": null, "quadrupole_splitting_mm_per_s": 3.69, "Vzz_1e21_V_per_m2": 34.4, "asymmetry": 0.26, "Vzz_axis": "at 54° to its shortest bond (to Ga)"}}}, "structure": {"cell": {"a": 4.339, "b": 7.494, "c": 8.148, "alpha": 114.55, "beta": 98.87, "gamma": 94.81}, "sites": [["Au", "1a", 0, 0, 0], ["Au", "1a", -0.0051, 0.6464, 0.3118], ["Ga", "1a", 0.4771, 0.0214, 0.6242], ["Ga", "1a", 0.7365, 0.8758, 0.1937], ["Te", "1a", 0.1836, 0.6714, 0.0155], ["Te", "1a", 0.5369, 0.2065, 0.9801], ["Te", "1a", 0.565, 0.6464, 0.5158], ["Te", "1a", 0.9461, 0.1784, 0.5156]], "relaxed_in": "r²SCAN+rVV10", "starting_structure": "a calculated one from the Alexandria database"}, "ground_state": {"method": "r²SCAN+rVV10", "program": "dft", "energy_above_hull_meV_per_atom": 66, "magnetic_order": "none"}, "notes_on_the_results": {"notes": ["The parameters are for atoms at rest. Velocities are for the γ ray of 77.3 keV. The splitting has the sign of eQVzz, for the ground level's tabulated quadrupole moment Q of +547 mb (Stone, IAEA, INDC(NDS)-0833, 2021). A site's number counts its element's sites in the structure's order.", "At Au1 the isomer shift comes out as +1.89 mm/s.", "At Au2 the isomer shift comes out as +1.65 mm/s.", "By Löwdin's projections in the DFT code, Au1's d orbitals hold 9.67 electrons, and dxy + dx²−y² − (dxz + dyz)/2 − dz² is −0.12, with z along the axis of Vzz; Au2's d orbitals hold 9.68 electrons, and dxy + dx²−y² − (dxz + dyz)/2 − dz² is −0.08, with z along the axis of Vzz. These counts move charge from anions to cations, so they compare only between sites with like neighbours, and to about 0.03 electron. A positive imbalance makes Vzz more positive, but uneven p orbitals, which aren't counted, often outweigh it.", "The isomer shift is against a source in Pt, from the density at the nucleus by a straight line that is fitted to the measured shifts of 12 sites. It misses those by nearly a fifth of their range, so the shift isn't given as a value.", "The remaining notes are on the crystal's structure and ground state.", "Another structure of this formula, one built by analogy with a form of AuAlTe₂, in space group Ibam, lies 63 meV per atom below the crystal."]}, "run_times": {"this_property": ["r²SCAN+rVV10 single point with electric field gradients (8 atoms, 200 k-points): 37 s on 4 vCPUs (Intel Xeon).", "r²SCAN+rVV10 single point (8 atoms, 200 k-points): 32 s on 16 vCPUs (Intel Xeon).", "Together these used 11 vCPU-minutes."]}}